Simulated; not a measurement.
{"formula": "NbMn4Fe", "space_group": "F-43m", "property": "Bader charges", "method": {"name": "r²SCAN, with Bader's analysis of the density", "program": "our DFT code", "known_error": "In our tests on over 100 crystals, our DFT code's and VASP's mean charges of an element differed by 0.01 e in the median, and by about 0.3 e at most, in perchlorates, where our DFT code's match a calculation with all the electrons."}, "notes": ["A Bader charge is not an oxidation state: in a salt it's usually smaller, and in an alloy it also counts how the atoms share the space.", "Our own script averages the atoms' charges, and gives any maximum of the density on a bond between two like atoms of a non-metal or metalloid to those atoms.", "Electrons between the atoms, as in an electride, count as an atom's unless the density has a maximum there.", "The remaining notes are on the crystal's structure and ground state.", "r²SCAN puts the magnetic metals Cr, Fe and Co too low in energy beside many of their compounds, so one that has been made can seem unstable, most of all where that element is among its competing phases.", "r²SCAN can give a metal moments that are too large, or that the real one lacks, and can choose the wrong order."], "caution": "The crystal's structure or ground state is in some doubt; see the notes after the results.", "structure": {"cell": {"a": 6.827}, "sites": [["Nb", "4a", 0, 0, 0], ["Mn", "16e", 0.6233, 0.6233, 0.6233], ["Fe", "4c", 0.25, 0.25, 0.25]], "relaxed_in": "r²SCAN", "starting_structure": "a calculated one from the Alexandria database"}, "values": {"mean_charges_e": {"Nb": 0.86, "Mn": -0.23, "Fe": 0.06}, "mean_basin_volumes_Å3": {"Nb": 15.0, "Mn": 12.7, "Fe": 13.6}}, "ground_state": {"method": "r²SCAN", "program": "our DFT code", "energy_above_hull_meV_per_atom": 161, "magnetic_order": "antiferromagnetic"}, "notes_on_the_results": {"notes": ["The remaining notes are on the crystal's structure and ground state.", "In its magnetic order, a distortion strains the crystal by up to 0.6% and shifts atoms by up to 0.04 Å, which is averaged out in the structure that is given."]}, "run_times": {"this_property": ["Our DFT code, r²SCAN single point with Bader charges (12 atoms, 500 k-points, spin-polarised): 23 s on 16 vCPUs (AMD EPYC)."]}}